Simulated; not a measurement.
{"formula": "LaCuO2", "space_group": "R-3m", "property": "the electronic and static permittivities, Born charges and optical vibrations at Γ", "method": {"name": "the dielectric response, starting from the crystal as relaxed in r²SCAN", "program": "our DFT code", "run_in": "r²SCAN", "as_run": ["Our DFT code calculated the response to a field and the vibrations at Γ by perturbation theory in r²SCAN, for the relaxed crystal."], "by_quantity": ["birefringence: r²SCAN, of the electrons alone, at long wavelengths; in size", "refractive index: r²SCAN, of the electrons alone, at long wavelengths"], "in_general": "Perturbation theory gives the electronic permittivity and, except in most magnets, the Born charges. Where it can't take the ground state's functional, another stands in. Harmonic vibrations give the ions' part. Against measurements, r²SCAN's electronic permittivity was typically 5% off (HSE06's 2%), at worst 31% high or 66% low, and the top frequency 3%. Across 120 crystals, r²SCAN's static permittivity was typically 4% off below 20, and 21% above. Our DFT code gives the electrons' response and force constants. A repeat uses VASP. Our own scripts take slopes where runs give only forces or Berry phases, impose symmetry and sum rules, find the modes, and apply Gonze and Lee's formulas."}, "notes": ["Our DFT code calculated the response to a field and the vibrations at Γ by perturbation theory in r²SCAN, for the relaxed crystal."], "structure": {"cell": {"a": 3.852, "c": 16.89}, "sites": [["La", "3a", 0, 0, 0], ["Cu", "3b", 0, 0, 0.5], ["O", "6c", 0, 0, 0.3937]], "relaxed_in": "r²SCAN", "starting_structure": "a measured one from the Crystallography Open Database"}, "values": {"electronic_permittivity": 4.57, "static_permittivity": 12.3, "refractive_index": 2.138, "birefringence": 0.138, "lowest_optical_vibration_at_Γ_in_cm⁻¹": 115, "highest_vibration_at_Γ_without_the_longitudinal_shift_in_cm⁻¹": 651, "highest_vibration_at_Γ_with_the_longitudinal_shift_in_cm⁻¹": 700}, "notes_on_the_results": {"notes": ["Electronic permittivity ε∞, with the ions held: 4.76 in the plane of a and b and 4.18 along c, with a mean of 4.57. Well below the gap and above the vibrations, the mean gives a refractive index of 2.138, and the birefringence is 0.138, with the lower index for a field along c.", "Born charges in e, as means over directions: La +4.17 (principal values +3.32, +4.59 and +4.59), Cu +0.22 (principal values −0.35, −0.35 and +1.37), O −2.20.", "Static permittivity, with the ions free and the cell held: 14.2 in the plane of a and b and 8.30 along c, with a mean of 12.3. Of the 7.70 that the ions add to the mean, 3.65 comes from the vibration at 282 cm⁻¹ (kinetic energy 86% O), 2.68 from that at 115 cm⁻¹ (68% Cu and 32% La) and 1.00 from that at 194 cm⁻¹ (42% Cu, 41% La and 17% O). The polar vibrations' mean frequency, weighted by what each adds and taken over inverse squares, is 167 cm⁻¹.", "Optical vibrations at Γ, without the longitudinal shift, in cm⁻¹: 115* (×2), 194*, 282* (×2), 302 (×2), 617*, 651. Those marked * are infrared-active. The lowest one's kinetic energy is 68% Cu and 32% La, and the highest one's 100% O. With the field that a long polar wave brings, the highest frequency in any direction is 700 cm⁻¹, and that vibration's kinetic energy is 77% O and 22% Cu."]}, "run_times": {"this_calculation": ["Our DFT code, r²SCAN DFPT Γ-point phonons, permittivity and Born charges with their ground state (4 atoms, 196 k-points, 256-point k-mesh for the field's response in a reduced basis, 1,944-point k-mesh for the sum of the electric susceptibility): 4.0 min on 4 vCPUs (Intel Xeon)."]}}